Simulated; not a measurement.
{"formula": "Ti2VCuN", "space_group": "P4/mmm", "property": "optical response and colour of a metal", "method": {"name": "r²SCAN", "program": "dft", "known_error": "In our tests on 21 metals, its reflectance near 633 nm missed the measured one by 4 percentage points in the median, but by 19 to 28 in copper, TiN and AuAl₂, and in an earlier test by 38 in VN."}, "notes": ["The spectrum is that of independent particles, without local fields or spin–orbit coupling. The free electrons' damping isn't calculated, but taken as 0.1 eV. The transitions between bands are smeared by 0.1 eV, and their lifetimes, which would smooth peaks and dips, are left out.", "A reflectance is a flat surface's at normal incidence, and the colour is that of its mirror reflection in daylight. They and ε are means over polarisations. The film is free-standing and has that mean ε, and the sunlight is AM1.5G. The sphere is far smaller than the wavelength, and a value for a range is a mean over photon energy.", "r²SCAN puts the filled d bands of Cu too high, so any transitions from them begin too low, in a true metal by some tenths of an eV. These are the figures of the magnetic order that is given, and can change much with that order. The plasma energy and colour can be far off if the moments are false.", "The lowest plasmon is taken as the first energy at which ε₁ rises through zero with an ε₂ under 2, or under 5 if that zero is sharp. The strongest peak of energy loss can lie far higher. Over 8 eV ε₁ often grazes zero, so the plasmon can be many eV wide, and another zero could have counted. Its energy hasn't been tested against measurement.", "The remaining notes are on the crystal's structure and ground state.", "r²SCAN can give a metal moments that are too large, or that the real one lacks, and can choose the wrong order."], "values": {"unscreened_plasma_energy_of_free_electrons_eV": 2.8, "polarisation_of_plasmon_and_onset": "none, as they are those of the mean ε", "lowest_plasmon_eV": 14.39, "interband_onset_eV": null, "reflectance_percent": {"450 nm": 51, "550 nm": 56, "633 nm": 55, "650 nm": 55}, "permittivity_at_633_nm": {"ε1": 5.6, "ε2": 25}, "interband_ε2": {"0.5 eV": 18, "0.75 eV": 32, "1 eV": 29, "1.25 eV": 29, "1.5 eV": 27, "2 eV": 25, "3 eV": 14, "5 eV": 8.4}, "colour_CIELAB": {"L*": 79, "a*": -2, "b*": 4, "C*": 5}, "sunlight_absorbed_by_an_opaque_piece_percent": 45, "daylight_through_a_10_nm_film_percent": 19, "width_of_hyperbolic_range_eV": 0.0, "absorption_of_a_small_sphere_in_water_um2_per_um3": {"400 to 700 nm": 14, "700 to 1350 nm": 4.0}, "mean_interband_ε2_from_800_to_2500_nm": 29}, "structure": {"cell": {"a": 4.073, "c": 3.896}, "sites": [["Ti", "2e", 0, 0.5, 0.5], ["V", "1a", 0, 0, 0], ["Cu", "1c", 0.5, 0.5, 0], ["N", "1b", 0, 0, 0.5]], "relaxed_in": "r²SCAN", "starting_structure": "a calculated one from the Alexandria database"}, "ground_state": {"method": "r²SCAN", "program": "dft", "energy_above_hull_meV_per_atom": 65, "magnetic_order": "antiferromagnetic"}, "notes_on_the_results": {"notes": ["The mean ε₁ first rises through zero at 0.40 eV, but with an ε₂ of 22 that is too damped to count as a plasmon. The lowest zero that is sharp, or has little loss, is the plasmon at 14.39 eV.", "Up to 8 eV, the mean ε₂ of the transitions between bands has local peaks of 32 at 0.8 eV and 10 at 5.9 eV. It is already over 1 at 0.3 eV, the lowest energy that is looked at, so no onset is given. A clear window, in which it stays under 1 just above the plasmon, is looked for only where the plasmon lies under 5 eV.", "The absorption of a small sphere of it in water has no strong, clear peak between 0.5 and 5 eV, but rises to 52 μm² per μm³ by 5 eV. The sphere's plasmon needs ε₁ near −3.5 and a small ε₂.", "From 4.02 eV to 4.77 eV, ε₁ is negative for one polarisation and positive for another, and that is the widest of several such stretches. But to count as hyperbolic it has to be larger in size than ε₂ in both, and no such range is 0.05 eV wide. Within that stretch it comes nearest at 4.20 eV, where ε is −1.3 + 9.4i across c and 1.2 + 8.6i along c."]}, "run_times": {"this_property": ["r²SCAN single point with independent-particle optics (10 atoms, 648 k-points, 324-point k-mesh for the optics, 134 bands, k·p interpolation between the k-points, spin-polarised): 3.9 min on 4 vCPUs (Intel Xeon)."]}}